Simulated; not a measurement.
{"formula": "BaAg2Au4", "space_group": "I4/mmm", "property": "Bader charges", "method": {"name": "r²SCAN, with Bader's analysis of the density", "program": "our DFT code", "known_error": "In our tests on over 100 crystals, our DFT code's and VASP's mean charges of an element differed by 0.01 e in the median, and by about 0.3 e at most, in perchlorates, where our DFT code's match a calculation with all the electrons."}, "notes": ["A Bader charge is not an oxidation state: in a salt it's usually smaller, and in an alloy it also counts how the atoms share the space.", "Our own script averages the atoms' charges, and gives any maximum of the density on a bond between two like atoms of a non-metal or metalloid to those atoms.", "Electrons between the atoms, as in an electride, count as an atom's unless the density has a maximum there.", "The values leave out spin–orbit coupling."], "structure": {"cell": {"a": 7.351, "c": 5.502}, "sites": [["Ba", "2a", 0, 0, 0], ["Ag", "4d", 0, 0.5, 0.25], ["Au", "8h", 0.3059, 0.3059, 0]], "relaxed_in": "r²SCAN", "starting_structure": "a calculated one from the Alexandria database"}, "values": {"mean_charges_e": {"Ba": 1.36, "Ag": 0.16, "Au": -0.42}, "mean_basin_volumes_Å3": {"Ba": 22.9, "Ag": 17.9, "Au": 22.5}}, "ground_state": {"method": "r²SCAN", "program": "our DFT code", "energy_above_hull_meV_per_atom": 34, "magnetic_order": "none"}, "run_times": {"this_property": ["Our DFT code, r²SCAN single point with Bader charges (7 atoms, 9×9×9 k-mesh): 12 s on 4 vCPUs (AMD EPYC)."]}}